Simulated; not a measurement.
{"formula": "Be4Te3Se", "space_group": "P-4m2", "property": "point defect", "of": {"defect": "interstitial Te"}, "method": {"name": "HSE06 supercell at one k-point, with the atoms held where r²SCAN left them after a search in PBEsol, and corrected for its size", "program": "VASP 6.6.1, with our DFT code for the band gap and the permittivities, and pydefect 0.10.1 for the correction"}, "notes": ["Charges from +2 to −2 were calculated, in a supercell of 64 atoms whose images lie 11.1 Å apart. There, at one mean-value k-point, away from Γ, VASP relaxed 44 defect structures with PBEsol, and then, with r²SCAN, the best at each charge that the defect held. A relaxation stops, often at its first step in the second functional, once it is predicted to gain under 4 meV more in the first or 8 meV in the second, and that gain is counted. One that runs out of steps may have up to 50 meV left. The size correction (after Kumagai and Oba) uses a static permittivity of 8.1 to 8.2 by axis.", "Only its likeliest places were calculated, so a lower one may have been missed. Only the nearest neighbours are listed, so longer bonds may be left out.", "Each charge's spin was chosen at a k-point that splits degenerate levels, and in PBEsol unless another came close there, so a higher one may be the true one.", "The remaining notes are on the crystal's structure and ground state.", "The gap in r²SCAN is typically 20 to 30% too narrow, by our tests.", "With spin–orbit coupling a gap in r²SCAN is usually too narrow, so it needn't be nearer the real one than the gap without."], "caution": "Some of these results are doubtful; see the notes after them.", "values": {"host_band_gap_eV": 2.63, "stable_charges": [0, -2], "transition_levels": [{"charges": "0/-2", "above_valence_band_eV": 2.12, "below_conduction_band_eV": 0.5}]}, "structure": {"cell": {"a": 3.92, "c": 11.049}, "sites": [["Be", "2g", 0, 0.5, 0.13], ["Be", "2g", 0, 0.5, 0.6103], ["Te", "1a", 0, 0, 0], ["Te", "2f", 0.5, 0.5, 0.2595], ["Se", "1d", 0, 0, 0.5]], "relaxed_in": "r²SCAN", "starting_structure": "a calculated one, made by putting other elements into a structure from the Materials Project or the Crystallography Open Database and relaxing it with the learned potential PET-OMat"}, "ground_state": {"method": "r²SCAN", "program": "our DFT code", "energy_above_hull_meV_per_atom": 28, "magnetic_order": "none"}, "notes_on_the_results": {"notes": ["VASP then ran HSE06 on seven of the defect's structures and on the perfect cell, with the atoms held. Those are the states that were stable in r²SCAN or might become so, and the hybrid hasn't tested any other charge. The valence-band top is the perfect cell's highest level, moved by r²SCAN's step from its k-point to the true top, and the gap of 2.6 eV is HSE06's by our DFT code. These values leave out spin–orbit coupling, which narrows the ground state's gap by 0.28 eV.", "As the Fermi level rises through the gap, the defect's charge goes from 0 to −2. (0/−2) lies 2.12 eV above the valence-band top and 0.50 eV below the conduction-band bottom. It takes more than one electron at once (negative U), and there the charge −1 lies 0.32 eV higher. No positive state was found to be stable in the gap (though the crossing (+1/0) lies only 0.28 eV inside the valence band).", "Counting from the valence-band top, the study from r²SCAN's energies, in the same gap, has (0/−2) at 2.13 eV.", "At a charge of −2, it has 4 Be at 2.44 to 2.52 Å, and one Se atom has moved 3.7 Å away from it. At a charge of 0, it has 4 Be at 2.35 to 2.46 Å, and one Se atom has moved 3.5 Å away from it.", "At charges of +2, 0 and −2, 14 of the structures began with this Te exchanged with a nearby Se. Low-lying results were relaxed at neighbouring charges too. The promising ones were relaxed with r²SCAN too, and were to count only where they lay over 0.05 eV below the best other structure. In VASP's runs with r²SCAN, those led to a lower structure than the rest of the search did, by 0.51 eV at 0, 0.61 eV at −1 and 1.27 eV at −2. At +1 the hybrid was run both on the best of those structures and on the best other one, and took the lower by its own energies. At +1 that is the first of the two, which isn't r²SCAN's choice. At +1 this Te shares a site with one Se, 2.40 Å away. At 0, −1 and −2 this Te has taken the place of one Se, and lies 0.01 to 0.15 Å from that site. So the defect is there really Te on Se's site, with an interstitial Se 3.61 to 3.67 Å away. At 0 that Se has 2 Be at 2.14 to 2.21 Å and 1 Se at 2.27 Å. No barrier between the forms was calculated, so a higher one may persist, with other levels. At +1 two structures with this Te sharing Se's site are about equally low, so which of them the defect takes is uncertain. The distortions that might trap a carrier at −2 were sought only on the Te and the atoms nearest it, which needn't include the displaced Se. Once this Te has the site of one Se, and that atom lies about 4.2 Å away or more, the two are taken as separate defects, and aren't counted here. In PBEsol such a pair lies below the structure that is counted, by about 0.2 eV at 0, with the Se 4.5 Å away. So there, and perhaps at other charges, the defect is only metastable. Once it has parted, its energies, levels and stable charges would be those two defects', and not these.", "HSE06 often makes so wide a gap too narrow, by a few tenths of an eV or, in the widest, by over 2 eV, so levels may lie further from one edge or both than is given, and one just inside the true gap may be missed."], "on_the_method": {"known_error": "This sort of defect wasn't checked systematically, but donors' levels deeper than 0.1 eV were 0.3 eV from measured ones on average, and anion vacancies' 0.5 eV."}}, "run_times": {"this_property": ["Our DFT code, r²SCAN single point (8 atoms, 50 k-points): 6 s on 4 vCPUs (AMD EPYC).", "Our DFT code, HSE06 single point with band energies (8 atoms, 50 k-points, bands at 3 k-points): 40 s on 16 vCPUs (AMD EPYC).", "Our DFT code, r²SCAN single point with band energies (8 atoms, 128 k-points, bands at 4 k-points): 10 s on 4 vCPUs (AMD EPYC).", "Our DFT code, r²SCAN DFPT Γ-point phonons, permittivity and Born charges with their ground state (8 atoms, 100 k-points, further k-points of its own for the field's response): 30 s on 16 vCPUs (AMD EPYC).", "pydefect, finite-size charge corrections, 63 runs: 2 to 5 s each on 4 vCPUs (AMD EPYC), summing to 3.0 min.", "Its runs, timed or not, include those on the perfect crystal, and the semilocal search for the defect's structures."]}}